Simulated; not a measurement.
{"formula": "Ti6O11", "space_group": "P-1", "property": "orbital make-up of the electronic states", "method": {"name": "r²SCAN+U (U = 1.4 eV on Ti), with Löwdin's projections of the states", "program": "our DFT code", "known_error": "In our tests on eleven compounds of Cr to Ni, VASP's U, which acts on other orbitals than our DFT code's, gave the d states 1 to 9 points more of the valence edge, in one made the lowest empty state another band's, and moved the d states' centre up by up to 0.4 eV and the anion's p down by up to 0.6 in the five where those were compared, while another choice of orbitals often changes a share by 10 to 60% of itself."}, "notes": ["Our DFT code projects the states on free atoms' orbitals, made orthogonal by Löwdin's method, and our own script averages over energy, so counts and shares are approximate.", "A shell's centre is the mean energy of the middle 80% of its filled states, over all its element's atoms, and its marks are the means around their 10% and 90% points. Its count includes its share of the bonds, so a formally empty shell has one too.", "What a shell has below the lowest energy that is counted, as in the 2s bands of N, O and F, is left out, so its count can be short.", "Energies are from the valence-band top, and states are counted down to −12 eV. A shell may have gaps between its marks, so its centre is a mean and needn't be a level. Weight in a distant band can pull a mark far out, and the centre too.", "The U lowers the filled states of the shell that it acts on and raises the empty ones, so these figures depend on its size.", "The shares of the highest filled and the lowest empty state are means over any states that are degenerate with them. Those within 0.3 eV can differ, since a flatter band nearby can outweigh that state.", "The rest of the states lies in shells that aren't named, such as most elements' outer s, or in no orbital, as between the atoms. Most metals' empty p shells aren't projected on, so their neighbours' counts and shares take in part of that weight.", "The remaining notes are on the crystal's structure and ground state.", "r²SCAN+U can choose the wrong magnetic order, or give one to a crystal that really has none.", "A U can give moments to a compound with one d electron that really has none, as it does the metal SrVO₃, and VO₂, whose ions really pair.", "With a U, an order of the d orbitals can distort a crystal far more than it really does."], "caution": "The crystal's structure or ground state is in some doubt; see the notes after the results.", "structure": {"cell": {"a": 5.307, "b": 7.526, "c": 21.008, "alpha": 87.87, "beta": 86.97, "gamma": 69.54}, "sites": [["Ti", "2i", 0.0467, 0.0171, 0.354], ["Ti", "2i", 0.0937, 0.0319, 0.0588], ["Ti", "2i", 0.1429, 0.3801, 0.2965], ["Ti", "2i", 0.1481, 0.0483, 0.2058], ["Ti", "2i", 0.1723, 0.3908, 0.115], ["Ti", "2i", 0.2098, 0.071, 0.5247], ["Ti", "2i", 0.2904, 0.4309, 0.4734], ["Ti", "2i", 0.3278, 0.1098, 0.8857], ["Ti", "2i", 0.3527, 0.4494, 0.7934], ["Ti", "2i", 0.3617, 0.1211, 0.7012], ["Ti", "2i", 0.4062, 0.4693, 0.9413], ["Ti", "2i", 0.4493, 0.4846, 0.6452], ["O", "2i", 0.0172, 0.338, 0.5187], ["O", "2i", 0.021, 0.3407, 0.2051], ["O", "2i", 0.0657, 0.0222, 0.8547], ["O", "2i", 0.072, 0.0254, 0.4446], ["O", "2i", 0.0844, 0.0294, 0.7288], ["O", "2i", 0.0909, 0.6972, 0.9322], ["O", "2i", 0.1342, 0.7132, 0.6531], ["O", "2i", 0.1529, 0.3837, 0.8792], ["O", "2i", 0.1843, 0.0602, 0.9669], ["O", "2i", 0.1944, 0.3903, 0.7066], ["O", "2i", 0.2356, 0.0784, 0.6185], ["O", "2i", 0.2704, 0.4235, 0.3826], ["O", "2i", 0.3142, 0.0962, 0.2928], ["O", "2i", 0.3169, 0.4382, 0.033], ["O", "2i", 0.3477, 0.1152, 0.121], ["O", "2i", 0.3649, 0.7894, 0.3487], ["O", "2i", 0.4091, 0.8031, 0.0682], ["O", "2i", 0.4233, 0.4755, 0.2712], ["O", "2i", 0.4227, 0.4759, 0.5551], ["O", "2i", 0.4335, 0.4777, 0.1453], ["O", "2i", 0.4729, 0.1577, 0.7933], ["O", "2i", 0.4848, 0.1605, 0.4811]], "relaxed_in": "r²SCAN+U (U = 1.4 eV on Ti)", "starting_structure": "a calculated one from the Open Quantum Materials Database"}, "values": {"filled_shells": {"Ti 3d": {"electrons_per_atom": 2.0, "centre_eV": -5.49, "lower_mark_eV": -7.3, "upper_mark_eV": -0.9}, "O 2p": {"electrons_per_atom": 4.9, "centre_eV": -5.35, "lower_mark_eV": -7.2, "upper_mark_eV": -3.6}}, "shares_within_0.3_eV_of_the_valence_band_top_percent": {"Ti 3d": 87, "O 2p": 12, "the rest": 2}, "shares_within_0.3_eV_of_the_conduction_band_bottom_percent": {"Ti 3d": 92, "O 2p": 6, "the rest": 1}, "shares_of_the_highest_filled_state_percent": {"Ti 3d": 86, "O 2p": 12, "the rest": 2}, "shares_of_the_lowest_empty_state_percent": {"Ti 3d": 94, "O 2p": 5}, "other_spins_edge_below_the_valence_band_top_eV": 0.2, "other_spins_edge_above_the_conduction_band_bottom_eV": 0.07, "top_and_bottom_have_opposite_spins": true}, "ground_state": {"method": "r²SCAN+U", "program": "our DFT code", "energy_above_hull_meV_per_atom": 15, "magnetic_order": "ferrimagnetic", "kind_of_order_is_decided_in_this_method": false}, "notes_on_the_results": {"notes": ["The remaining notes are on the crystal's structure and ground state.", "The crystal's relaxation began in space group C2/m with 34 atoms in the primitive cell, and didn't keep that symmetry.", "Another structure of this formula, a measured one (COD 1008195) in space group P-1 too but with its atoms arranged differently, lies 11 meV per atom below the crystal.", "Against the structure on which the magnetic orders were first compared, the lowest one's relaxation shifts atoms by up to 0.05 Å.", "The electrons with a U may settle in several states, and this is the lowest that a search found in this cell."]}, "run_times": {"this_property": ["Our DFT code, r²SCAN+U single point with density of states (68 atoms, 72 k-points, 264-point k-mesh for the density of states, spin-polarised): 13 min on 32 vCPUs (AMD EPYC)."]}}